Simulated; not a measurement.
{"formula": "YSb", "space_group": "Fm-3m", "property": "relaxed structure and ground state", "method": {"name": "r²SCAN", "program": "VASP 6.6.1", "in_general": "The crystal is relaxed with density functional theory in VASP, a plane-wave PAW code, using r²SCAN, a meta-GGA functional, with spin. DFT starts from a learned potential's guess (PET-MAD or PET-OMat) where that lies near the starting structure, and from the starting structure too where the guess goes far. A few collinear magnetic orders are tried wherever a moment survives, and the relaxation keeps the starting symmetry unless such an order lowers it. All this is at 0 K, for perfectly ordered crystals, without zero-point energy, spin–orbit coupling, a Hubbard U or long-range dispersion forces. VASP gives the energies, forces and stresses, and our own optimiser moves the atoms and the cell, with the stress corrected for the finite cutoff."}, "structure": {"cell": {"a": 6.21}, "sites": [["Y", "4a", 0, 0, 0], ["Sb", "4b", 0.5, 0.5, 0.5]], "relaxed_in": "r²SCAN", "starting_structure": "a measured one from the Crystallography Open Database", "before_relaxation": {"space_group": "Fm-3m", "cell": {"a": 6.164}, "sites": [["Y", "4a", 0, 0, 0], ["Sb", "4b", 0.5, 0.5, 0.5]]}}, "values": {"volume_Å3_per_atom": 29.94, "density_g_per_cm3": 5.84, "formation_energy_eV_per_atom": -1.399, "cohesive_energy_eV_per_atom": 4.73, "band_gap_eV": 0.0, "magnetic_order": "none"}, "measured": ["Measured at an unlisted temperature: a = 6.164 Å (Schmidt and McMasters, Journal of the Less-Common Metals 21, 415, 1970; COD 1539216). The relaxed volume is 2.3% larger."], "notes_on_the_results": {"notes": ["Relaxed YSb: space group Fm-3m, 2 atoms in the primitive cell, 29.94 Å³ per atom, 5.84 g/cm³", "Neighbours: Y has 6 Sb at 3.11 Å [octahedron]. Sb has 6 Y at 3.11 Å [octahedron].", "Formation energy: −1.399 eV per atom, from hcp Y (space group P6_3/mmc, ferromagnetic in r²SCAN, unlike the real metal; the moments lower it by about 40 meV per atom) and rhombohedral Sb (space group R-3m).", "Magnetism: no moments. No lower state came from starting with parallel spins.", "Band gap (r²SCAN): none, so it is a metal. Its electrons could fill whole bands, but these overlap the next by at least 0.83 eV. The density of states at the Fermi level, averaged over about 0.1 eV, is 0.11 per eV per atom."]}, "run_times": {"this_calculation": ["VASP, r²SCAN single point, 3 runs (2 atoms, light settings): from 24 s (5×5×5 k-mesh, spin-polarised) to 54 s (9×9×9 k-mesh, spin-polarised) on 4 vCPUs (Intel Xeon), summing to 1.8 min.", "The learned potential PET-OMat, finite-difference Hessian to precondition DFT's relaxation, 2 runs (2 atoms): 8 to 10 s each on 4 vCPUs (AMD EPYC).", "VASP, r²SCAN relaxation, 2 runs (2 atoms, 3 steps): 86 s (9×9×9 k-mesh) and 3.2 min (12×12×12 k-mesh) on 4 vCPUs (Intel Xeon).", "VASP, r²SCAN single point with band energies (2 atoms, 9×9×9 k-mesh, bands at 72 k-points): 67 s on 4 vCPUs (Intel Xeon).", "Together these used 31 vCPU-minutes."]}}